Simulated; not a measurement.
{"material": "amorphous SiO₂/largely crystalline HfO₂ with an oxide layer of 75% Ca and 25% Ra", "family": "dipole layers between amorphous silica and largely crystalline hafnia", "design": {"dopant": "Ca", "codopant": "Ra", "share": 25}, "added_cations_1e14_per_cm2": {"Ca": 5.44, "Ra": 1.81}, "method": "Learned potentials made this structure. NEP89 quenched the two films, and PET-MAD relaxed them, and then, with every mass set to 25 u, melted the middle of the stack at 5000 K, held it at 3200 K for 4.5 ps, cooled it to 1400 K in 9 ps and then to 100 K, and relaxed it. r²SCAN at 500 eV (PAW, Γ point, dipole correction) then relaxed it for up to 12 steps, towards 0.12 eV/Å. Atoms tagged 0 stayed where the potentials put them, and those tagged 2 moved as one body. The undoped stacks' and crystalline oxides' values were calculated beforehand in the DFT code, with the same PAW files. A threshold shift is the vacuum step of a blank, which is the same stack with a layer of HfO₂, less this stack's.", "check_against_measurements": "This method missed its check: for six elements, differences between mean shifts were 0.32 V off, where 0.25 was allowed and predicting no change gives 0.44. That supports a large change's direction, and not its size. The other quantities are unchecked. No measured shift was compared for Ca. No measured shift was compared for Ra.", "limits": "There is no silicon channel, gate metal or fixed charge, and the layer was put at the interface by hand. The potentials have no explicit long-range electrostatics. PET-MAD's energies favour large dipoles more than r²SCAN's do, so it probably exaggerates differences between layers. The slab's free faces can set its gap. The melt's height is fixed by an assumed volume for each oxide, which the added thickness mostly repeats.", "note": "This is one small glass. Its step scatters from glass to glass by 0.6 to 1.2 V, depending on the layer, so only the mean of many is a prediction. A state's shares are as the DFT code divides it among the atoms, and another division would give other shares.", "zero_of_the_shifts": "The blank only adds HfO₂ to HfO₂, which should shift nothing, yet its vacuum step lies 0.26 ± 0.05 V from that of the stack with no layer, for an unknown cause. So the zero of these shifts is unsure by about that much, and those from the blank were mostly more negative than the measured ones.", "threshold_shift_of_all_cells_V": {"mean": -1.107, "standard_error": 0.083, "cells": 127, "mean_from_the_stack_with_no_layer": -0.846}, "r2SCAN": {"vacuum_step_hafnia_less_silica_eV": 0.169, "slab_gap_eV": 3.639, "highest_filled_state_shares": {"Si": 0.01, "O": 0.92, "Hf": 0.02, "Ca": 0.05, "Ra": 0.0}, "lowest_empty_state_shares": {"Si": 0.17, "O": 0.67, "Hf": 0.0, "Ca": 0.13, "Ra": 0.02}, "threshold_shift_V": -1.588, "largest_force_left_eV_per_angstrom": 0.115, "dopants": {"Ca": {"effective_coordination_number": 4.4, "oxygen_bond_angstrom": 2.323, "share_of_its_oxygens_on_Si": 0.57, "share_of_its_oxygens_on_Hf": 0.52}, "Ra": {"effective_coordination_number": 5.52, "oxygen_bond_angstrom": 2.761, "share_of_its_oxygens_on_Si": 0.42, "share_of_its_oxygens_on_Hf": 0.75}}, "Si_O_Si_bridges": 42, "oxygens_on_one_Si": 12, "O_O_bonds": 0}, "structure_from_the_learned_potentials": {"cell_angstrom": [10.5, 10.5, 29.0], "elements": "Si O O Si Si Si Si O O Si Si O Si O O O O O O Si O O Si O O O O Si O Si O Si O O O O O O Si O O O Si O Si O Si Si O Si O Si Si O O Si O O O O O O O Si O Si O O O O O O O O O Hf Hf Hf O O O Hf O Hf O Hf O Hf Hf Hf O O O Hf O O Hf Hf O O Hf Hf O O O Hf O O Hf O O Hf O O O O O Hf Hf O O Hf O O Hf O O Hf Hf O O O O O O O O O O O Hf O O O Ca O O Ca Ra O O O O Ra O Ca Ca O Ca Ca", "tags": "0001100000110101011101100110010111110111010011111000110111100100101010101212122222122221221121121121212111221112112121221122122221112112112111221111111111111111", "positions_angstrom": [[0.76, 0.581, 5.888], [4.452, 4.374, 8.054], [8.65, 3.185, 6.778], [5.66, 9.597, 13.373], [9.414, 4.894, 10.514], [4.683, 7.5, 6.588], [5.706, 1.906, 5.981], [0.191, 9.733, 6.595], [2.17, 0.05, 5.236], [8.631, 1.666, 6.188], [6.972, 6.719, 10.563], [1.738, 6.708, 12.796], [9.533, 9.768, 7.738], [4.263, 4.826, 13.069], [4.379, 6.017, 5.975], [0.715, 9.891, 14.036], [1.183, 1.844, 6.814], [0.739, 0.108, 11.388], [8.435, 6.099, 10.89], [7.978, 0.935, 14.002], [5.341, 3.475, 5.716], [5.723, 10.172, 9.256], [4.791, 6.78, 16.393], [3.704, 10.429, 7.491], [3.813, 7.754, 7.944], [8.692, 0.985, 15.443], [0.45, 5.249, 10.961], [9.352, 4.511, 7.381], [2.787, 3.875, 6.078], [5.047, 4.579, 11.725], [4.206, 8.718, 5.598], [7.801, 3.8, 12.664], [10.152, 9.932, 9.208], [9.017, 0.275, 12.911], [8.092, 5.081, 13.537], [9.875, 10.081, 17.949], [7.197, 1.58, 5.438], [4.405, 8.361, 10.52], [3.661, 3.41, 9.126], [5.679, 6.048, 11.252], [8.646, 0.603, 7.431], [3.941, 4.038, 10.589], [1.56, 3.396, 7.025], [2.054, 3.38, 8.57], [3.231, 7.98, 9.45], [7.031, 8.321, 10.712], [1.274, 6.663, 11.284], [0.174, 0.429, 12.955], [2.152, 9.209, 9.53], [7.62, 7.162, 7.737], [9.89, 1.242, 5.195], [4.726, 0.668, 8.521], [5.746, 9.294, 10.607], [5.772, 10.263, 11.854], [8.622, 8.436, 7.734], [0.719, 9.396, 10.287], [6.868, 6.495, 8.985], [3.922, 1.8, 9.396], [6.398, 3.674, 11.802], [9.582, 4.357, 8.977], [0.354, 4.46, 6.746], [0.317, 7.954, 10.91], [4.675, 0.869, 5.261], [4.265, 4.461, 6.43], [4.092, 9.526, 13.68], [3.661, 10.243, 5.866], [2.485, 6.703, 10.147], [8.454, 5.859, 7.152], [5.409, 8.273, 16.555], [5.608, 1.663, 7.598], [9.011, 3.605, 11.435], [6.298, 7.531, 6.85], [2.452, 1.639, 19.883], [6.563, 1.577, 23.802], [6.559, 0.185, 14.205], [5.125, 1.576, 22.277], [6.181, 1.653, 18.511], [10.38, 5.072, 22.272], [6.237, 10.325, 21.99], [9.008, 5.07, 23.741], [3.711, 6.832, 21.797], [10.375, 1.576, 22.274], [10.012, 3.406, 18.038], [5.122, 8.577, 22.282], [3.709, 10.329, 21.794], [7.71, 10.324, 23.375], [8.969, 3.316, 21.789], [3.482, 6.571, 19.72], [7.713, 6.824, 23.375], [7.714, 3.321, 23.373], [7.258, 10.414, 18.09], [0.779, 5.063, 16.162], [3.752, 8.581, 23.754], [0.806, 5.027, 18.294], [4.909, 5.062, 20.065], [8.963, 6.826, 21.79], [3.565, 0.01, 19.741], [8.738, 10.369, 19.663], [1.311, 8.576, 23.802], [10.094, 5.042, 20.104], [2.46, 6.826, 23.379], [8.792, 3.314, 19.634], [6.246, 3.324, 21.981], [10.035, 1.53, 20.132], [10.118, 8.594, 20.153], [3.444, 3.336, 19.599], [0.997, 3.324, 21.982], [6.569, 5.072, 23.802], [10.056, 9.975, 15.834], [9.852, 6.754, 18.14], [4.381, 6.263, 17.914], [2.462, 3.324, 23.376], [1.104, 8.684, 16.404], [9.18, 8.282, 15.267], [0.989, 6.826, 21.989], [4.643, 8.516, 19.934], [0.987, 10.327, 21.988], [8.578, 6.8, 19.686], [2.458, 10.327, 23.378], [9.004, 8.576, 23.745], [1.935, 6.905, 18.508], [6.126, 8.78, 18.431], [3.753, 1.576, 23.751], [3.718, 3.322, 21.793], [6.167, 4.96, 18.289], [6.238, 6.827, 21.991], [1.316, 5.073, 23.802], [10.374, 8.577, 22.274], [5.129, 5.073, 22.278], [7.569, 8.664, 19.932], [3.566, 6.725, 15.355], [7.572, 4.998, 19.807], [8.96, 10.327, 21.788], [2.195, 3.522, 17.964], [4.96, 1.651, 20.153], [6.564, 8.575, 23.805], [7.575, 1.613, 19.933], [6.983, 6.899, 18.299], [1.311, 1.579, 23.803], [7.351, 3.274, 17.957], [0.63, 8.411, 18.354], [0.834, 1.208, 16.129], [3.757, 5.075, 23.747], [9.003, 1.571, 23.747], [4.014, 7.179, 13.132], [7.838, 2.491, 13.596], [4.759, 0.074, 18.105], [7.497, 6.886, 14.799], [3.104, 10.215, 15.838], [2.302, 4.98, 19.995], [5.924, 5.614, 16.145], [2.086, 9.733, 18.766], [4.841, 3.266, 18.052], [3.126, 4.053, 15.465], [0.615, 1.978, 13.112], [9.941, 2.974, 15.756], [0.89, 1.521, 18.334], [6.183, 8.076, 13.448], [0.795, 2.649, 11.1], [0.634, 7.042, 14.936]]}, "structure_after_r2SCAN": {"cell_angstrom": [10.5, 10.5, 29.0], "elements": "Si O O Si Si Si Si O O Si Si O Si O O O O O O Si O O Si O O O O Si O Si O Si O O O O O O Si O O O Si O Si O Si Si O Si O Si Si O O Si O O O O O O O Si O Si O O O O O O O O O Hf Hf Hf O O O Hf O Hf O Hf O Hf Hf Hf O O O Hf O O Hf Hf O O Hf Hf O O O Hf O O Hf O O Hf O O O O O Hf Hf O O Hf O O Hf O O Hf Hf O O O O O O O O O O O Hf O O O Ca O O Ca Ra O O O O Ra O Ca Ca O Ca Ca", "tags": "0001100000110101011101100110010111110111010011111000110111100100101010101212122222122221221121121121212111221112112121221122122221112112112111221111111111111111", "positions_angstrom": [[0.76, 0.581, 5.888], [4.452, 4.374, 8.054], [8.65, 3.185, 6.778], [5.854, 9.398, 13.38], [9.446, 4.845, 10.533], [4.683, 7.5, 6.588], [5.706, 1.906, 5.981], [0.191, 9.733, 6.595], [2.17, 0.05, 5.236], [8.631, 1.666, 6.188], [6.993, 6.666, 10.556], [1.876, 6.624, 12.77], [9.533, 9.768, 7.738], [4.372, 4.645, 13.084], [4.379, 6.017, 5.975], [0.822, 9.744, 13.958], [1.183, 1.844, 6.814], [0.844, 0.119, 11.367], [8.451, 6.042, 10.886], [8.15, 0.76, 13.982], [5.341, 3.475, 5.716], [5.71, 10.184, 9.28], [5.127, 6.444, 16.458], [3.704, 10.429, 7.491], [3.813, 7.754, 7.944], [8.998, 0.765, 15.351], [0.473, 5.247, 10.974], [9.352, 4.511, 7.381], [2.787, 3.875, 6.078], [5.132, 4.474, 11.72], [4.206, 8.718, 5.598], [7.868, 3.635, 12.654], [10.182, 9.892, 9.198], [9.117, 0.157, 12.804], [8.176, 4.91, 13.52], [10.211, 9.754, 17.978], [7.197, 1.58, 5.438], [4.437, 8.326, 10.507], [3.658, 3.407, 9.127], [5.714, 5.962, 11.24], [8.646, 0.603, 7.431], [3.982, 3.996, 10.59], [1.56, 3.396, 7.025], [2.054, 3.38, 8.57], [3.25, 7.959, 9.458], [7.057, 8.277, 10.627], [1.331, 6.648, 11.29], [0.26, 0.325, 12.95], [2.191, 9.201, 9.514], [7.62, 7.162, 7.737], [9.89, 1.242, 5.195], [4.726, 0.668, 8.521], [5.775, 9.258, 10.607], [5.875, 10.165, 11.896], [8.622, 8.436, 7.734], [0.768, 9.396, 10.288], [6.88, 6.45, 8.968], [3.907, 1.793, 9.373], [6.485, 3.569, 11.736], [9.582, 4.357, 8.977], [0.354, 4.46, 6.746], [0.39, 7.957, 10.937], [4.675, 0.869, 5.261], [4.265, 4.461, 6.43], [4.307, 9.277, 13.735], [3.661, 10.243, 5.866], [2.49, 6.67, 10.096], [8.454, 5.859, 7.152], [5.808, 7.916, 16.583], [5.608, 1.663, 7.598], [9.101, 3.52, 11.433], [6.298, 7.531, 6.85], [2.828, 1.278, 19.925], [6.934, 1.216, 23.847], [6.76, -0.041, 14.251], [5.496, 1.215, 22.322], [6.555, 1.297, 18.568], [10.751, 4.71, 22.317], [6.608, 9.964, 22.035], [9.379, 4.709, 23.786], [4.082, 6.47, 21.842], [10.746, 1.214, 22.318], [10.378, 3.061, 18.087], [5.494, 8.216, 22.327], [4.08, 9.968, 21.839], [8.081, 9.963, 23.419], [9.34, 2.955, 21.834], [3.832, 6.216, 19.777], [8.084, 6.462, 23.42], [8.085, 2.96, 23.417], [7.629, 10.061, 18.132], [1.146, 4.71, 16.223], [4.123, 8.22, 23.799], [1.177, 4.677, 18.334], [5.275, 4.706, 20.102], [9.334, 6.465, 21.835], [3.929, -0.354, 19.789], [9.108, 10.02, 19.708], [1.682, 8.215, 23.846], [10.46, 4.702, 20.145], [2.831, 6.465, 23.424], [9.159, 2.966, 19.679], [6.617, 2.963, 22.026], [10.406, 1.172, 20.176], [10.487, 8.236, 20.177], [3.811, 2.979, 19.641], [1.368, 2.962, 22.026], [6.94, 4.711, 23.847], [10.35, 9.701, 15.832], [10.211, 6.41, 18.155], [4.734, 5.924, 17.975], [2.833, 2.962, 23.421], [1.363, 8.365, 16.387], [9.461, 7.995, 15.26], [1.36, 6.464, 22.033], [5.012, 8.159, 19.984], [1.358, 9.966, 22.033], [8.96, 6.45, 19.722], [2.829, 9.966, 23.423], [9.375, 8.214, 23.79], [2.287, 6.586, 18.584], [6.499, 8.427, 18.486], [4.124, 1.215, 23.796], [4.089, 2.961, 21.838], [6.534, 4.616, 18.343], [6.609, 6.465, 22.036], [1.688, 4.712, 23.847], [10.745, 8.215, 22.319], [5.5, 4.712, 22.323], [7.928, 8.313, 19.98], [3.886, 6.438, 15.445], [7.94, 4.652, 19.854], [9.331, 9.965, 21.833], [2.556, 3.165, 18.025], [5.33, 1.29, 20.199], [6.935, 8.214, 23.85], [7.942, 1.258, 19.987], [7.364, 6.546, 18.34], [1.682, 1.218, 23.848], [7.715, 2.926, 18.023], [0.975, 8.08, 18.353], [1.159, 0.863, 16.173], [4.128, 4.713, 23.792], [9.374, 1.209, 23.792], [4.158, 6.981, 13.258], [7.847, 2.294, 13.548], [5.135, -0.286, 18.167], [7.705, 6.73, 14.795], [3.46, 9.853, 16.012], [2.671, 4.624, 20.043], [6.233, 5.257, 16.179], [2.452, 9.386, 18.782], [5.204, 2.905, 18.075], [3.647, 3.678, 15.622], [0.639, 1.887, 13.215], [10.408, 2.668, 15.783], [1.256, 1.163, 18.383], [6.417, 7.891, 13.357], [0.931, 2.719, 11.318], [0.89, 6.668, 15.041]]}, "run_times": ["melt and quench of 2 cells with the learned potential PET-MAD, 64 runs (160 atoms): 3,443 to 6,582 s each on 4 vCPUs (AMD EPYC, Intel Xeon).", "r²SCAN relaxation, 127 runs (160 atoms): 231 to 2,718 s each on 16 vCPUs (AMD EPYC, Intel Xeon).", "HSE06 single point, 4 runs (160 atoms): 812 to 946 s each on 16 vCPUs (Intel Xeon)."]}